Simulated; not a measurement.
{"formula": "NbW", "space_group": "Fd-3m", "property": "relaxed structure and formation energy", "method": {"name": "r²SCAN", "program": "our DFT code", "known_error": "On alloys and other crystals with few anions or none in our tests, it missed measured formation enthalpies by 0.05 eV per atom and volumes by 1.5% on average. Its competing phases and elements may have used any of our builds. Put on one zero, their energies agreed within 0.13 meV per atom in nine of ten, but about one magnetic run in fifty ended in another state."}, "notes": ["A learned potential took the relaxation's first steps, and DFT finished it. No distortion of lower symmetry was looked for, except any that an order of spins or orbitals brings, so the crystal may be unstable against one.", "The values with spin–orbit coupling rest on a further run, with no atom moved. All the others leave it out. In our tests on six compounds, our DFT code and VASP differed by 0.01 eV per atom on average in the coupling's effect on the formation energy.", "The hull is built from a list of measured and predicted phases of these elements, in the same method. Most of those were relaxed by a learned potential and then loosely by DFT, which in a few left the potential's cell as it was.", "In our tests the cohesive energies of 22 transition metals missed by 0.4 eV per atom on average, and a compound carries its elements' errors in proportion.", "The states at the Fermi level are averaged over about 0.1 eV.", "The formation energy is relative to bcc Nb and bcc W."], "values": {"formation_energy_eV_per_atom": -0.059, "energy_above_hull_meV_per_atom": 0, "cohesive_energy_eV_per_atom": 7.26, "band_gap_eV": 0.0, "states_at_fermi_level_per_eV_per_atom": 0.65, "unenhanced_sommerfeld_coefficient_mJ_per_K2_per_mol_of_atoms": 1.53, "density_g_per_cm3": 13.73, "volume_Å3_per_atom": 16.74, "magnetic_order": "none", "formation_energy_with_spin_orbit_eV_per_atom": -0.048, "band_gap_with_spin_orbit_eV": 0.0, "states_at_fermi_level_with_spin_orbit_per_eV_per_atom": 0.66, "dimensions_of_bonding": 3, "is_polar": false, "nearest_neighbours_Å": {"Nb–Nb": 2.79, "W–W": 2.79}, "neighbours": {"Nb": "4 Nb at 2.79 Å and 10 W (4 at 2.79 and 6 at 3.22 Å)", "W": "4 W at 2.79 Å and 10 Nb (4 at 2.79 and 6 at 3.22 Å)"}, "lowest_mixture_of_other_formulas": [{"formula": "Nb4W3", "space_group": "R-3m", "share_of_atoms": 0.7, "formation_energy_eV_per_atom": -0.044, "structure_is_from": "OQMD"}, {"formula": "NbW2", "space_group": "I4/mmm", "share_of_atoms": 0.3, "formation_energy_eV_per_atom": -0.06, "structure_is_from": "Alexandria"}], "energy_above_that_mixture_meV_per_atom": -10}, "structure": {"origin_choice": 2, "cell": {"a": 6.446}, "sites": [["Nb", "8a", 0.125, 0.125, 0.125], ["W", "8b", 0.375, 0.375, 0.375]], "relaxed_in": "r²SCAN", "before_relaxation": {"source": "a calculated one from the Open Quantum Materials Database", "space_group": "Fd-3m", "origin_choice": 2, "cell": {"a": 6.477}, "sites": [["Nb", "8a", 0.125, 0.125, 0.125], ["W", "8b", 0.375, 0.375, 0.375]]}}, "notes_on_the_results": {"notes": ["Another structure of this formula, one from the Materials Project in space group Cmmm, lies 18 meV per atom above the crystal.", "The relaxed crystal is itself among the listed phases, one from OQMD.", "No lower state came from starting with parallel spins."]}, "run_times": {"relaxation_and_ground_state": ["The learned potential PET-MAD, first guess at the structure, which DFT may not use (4 atoms): 12 s on 4 vCPUs (Intel Xeon).", "Our DFT code, r²SCAN single point, 4 runs (4 atoms): from 4 s (5×5×5 k-mesh, spin-polarised) to 7 s (8×8×8 k-mesh, spin-polarised, light settings) on 4 vCPUs (AMD EPYC), summing to 20 s.", "Our DFT code, r²SCAN relaxation, 2 runs (4 atoms): 5 s (8×8×8 k-mesh, 5 steps) and 10 s (15×15×15 k-mesh, 4 steps) on 4 vCPUs (AMD EPYC).", "Our DFT code, r²SCAN single point with band energies (4 atoms, 9×9×9 k-mesh, bands at 132 k-points): 7 s on 4 vCPUs (AMD EPYC).", "Our DFT code, r²SCAN single point with density of states (4 atoms, 13×13×13 k-mesh): 10 s on 4 vCPUs (AMD EPYC).", "Our DFT code, r²SCAN+SOC single point with density of states (4 atoms, 13×13×13 k-mesh): 13 s on 16 vCPUs (AMD EPYC).", "Together these used 7.7 vCPU-minutes."]}}